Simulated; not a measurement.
{"formula": "RbLuZnS3", "space_group": "Cmcm", "property": "orbital make-up of the electronic states", "method": {"name": "r²SCAN+rVV10, with Löwdin's projections of the states", "program": "our DFT code", "known_error": "In our tests on 61 crystals, our DFT code and VASP agreed within 0.05 eV on a centre and 1 point on a share nine times in ten, but another choice of orbitals often changes a share by 10 to 60% of itself, and typically moves a centre by 0.1 eV, or by 0.3 for an early metal's d and 0.7 for a metal's p."}, "notes": ["Our DFT code projects the states on free atoms' orbitals, made orthogonal by Löwdin's method, and our own script averages over energy, so counts and shares are approximate.", "A shell's centre is the mean energy of the middle 80% of its filled states, over all its element's atoms, and its marks are the means around their 10% and 90% points. Its count includes its share of the bonds, so a formally empty shell has one too.", "In our tests against measurement (in arXiv:1505.05245 and arXiv:2007.11150), r²SCAN put the d states of Zn and Cd 1.6 to 3.2 eV too high.", "Energies are from the valence-band top, and states are counted down to −12 eV, or −17 for Rb 4p, Lu 5d, Zn 3d and S 3p. A shell may have gaps between its marks, so its centre is a mean and needn't be a level. Weight in a distant band can pull a mark far out, and the centre too.", "The shares of the highest filled and the lowest empty state are means over any states that are degenerate with them. Those within 0.3 eV can differ, since a flatter band nearby can outweigh that state.", "The rest of the states lies in shells that aren't named, such as most elements' outer s, or in no orbital, as between the atoms. Most metals' empty p shells aren't projected on, so their neighbours' counts and shares take in part of that weight.", "The d shell of Lu is wide enough to take in part of the neighbours' states, so its weight in the filled states can be too high.", "r²SCAN puts Lu's filled 4f levels too high, so their centre is too shallow.", "These states are calculated without spin–orbit coupling, which would split Lu 4f and Rb 4p.", "The remaining notes are on the crystal's structure and ground state.", "The gap in r²SCAN+rVV10 is typically 20 to 30% too narrow, by our tests."], "structure": {"cell": {"a": 3.905, "b": 14.523, "c": 10.3}, "sites": [["Rb", "4c", 0, 0.2591, 0.25], ["Lu", "4a", 0, 0, 0], ["Zn", "4c", 0, 0.5407, 0.25], ["S", "4c", 0, 0.9443, 0.25], ["S", "8f", 0, 0.3799, 0.5578]], "relaxed_in": "r²SCAN+rVV10", "starting_structure": "a calculated one from the Open Quantum Materials Database"}, "values": {"filled_shells": {"Rb 4p": {"electrons_per_atom": 6.0, "centre_eV": -10.12, "lower_mark_eV": -10.4, "upper_mark_eV": -10.0}, "Lu 5d": {"electrons_per_atom": 2.0, "centre_eV": null, "lower_mark_eV": null, "upper_mark_eV": -1.3}, "Lu 4f": {"electrons_per_atom": 14.0, "centre_eV": -3.7, "lower_mark_eV": -3.8, "upper_mark_eV": -3.6}, "Zn 3d": {"electrons_per_atom": 10.0, "centre_eV": -6.25, "lower_mark_eV": -6.4, "upper_mark_eV": -5.7}, "S 3p": {"electrons_per_atom": 5.0, "centre_eV": -1.91, "lower_mark_eV": -4.1, "upper_mark_eV": -0.6}}, "shares_within_0.3_eV_of_the_valence_band_top_percent": {"S 3p": 93, "Zn 3d": 2, "Lu 4f": 2, "Lu 5d": 1, "the rest": 2}, "shares_within_0.3_eV_of_the_conduction_band_bottom_percent": {"Lu 5d": 63, "S 3p": 9, "the rest": 28}, "shares_of_the_highest_filled_state_percent": {"S 3p": 95, "Zn 3d": 2, "Lu 4f": 2, "the rest": 1}, "shares_of_the_lowest_empty_state_percent": {"Lu 5d": 64, "S 3p": 7, "the rest": 28}}, "ground_state": {"method": "r²SCAN+rVV10", "program": "our DFT code", "energy_above_hull_meV_per_atom": 2, "magnetic_order": "none"}, "notes_on_the_results": {"notes": ["Part of Lu 5d lies far down, among the s bands, which pull its lower mark down to −11.9 eV, and can pull its centre too, which comes out at −3.92 eV, so neither is given as a value.", "The highest energy at which Rb 4p holds most of the states is −9.96 eV, and the next band begins 3.50 eV above that."]}, "run_times": {"this_property": ["Our DFT code, r²SCAN+rVV10 single point with density of states (12 atoms, 147 k-points, 1,350-point k-mesh for the density of states): 37 s on 16 vCPUs (AMD EPYC)."]}}